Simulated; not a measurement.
{"formula": "IrTaO4", "space_group": "I4_1md", "property": "Seebeck coefficient against doping and temperature", "of": {"carriers": "holes"}, "method": {"name": "Boltzmann equation at a constant relaxation time, on HSE06's bands with spin–orbit coupling, as our own script fitted them to its levels and r²SCAN's", "program": "The DFT code and BoltzTraP2 26.3.1", "known_error": "In our only tests with gaps over 1 eV in r²SCAN, on three oxides and TiCoSb, whose gaps reach 2.2 eV, it fell short of all 14 measured coefficients, typically by a third."}, "notes": ["BoltzTraP2 interpolated the bands from 134 k-points that symmetry leaves distinct, and misses further points near the edges by about 3 meV.", "Each mass is that of one parabolic band with as many holes and the same conductivity or Seebeck coefficient.", "The values without an axis are for grains of all orientations side by side.", "While one sign of carrier conducts, the coefficient depends on how the relaxation time changes with energy, and not on its length. The second set of values has scattering in proportion to the density of states, which in doped crystals missed measurements by more, nearly always falling short, and sometimes had the wrong sign.", "Doping only moves the Fermi level in the static crystal's bands, which is crude at 10²¹ per cm³. Phonon drag and polarons are left out, and whether the crystal can be so doped or so heated isn't calculated.", "The remaining notes are on the crystal's structure and ground state.", "In our tests on compounds of Rh, Ir, Pd, Pt or Au with oxygen or a halogen, the gap in r²SCAN was typically 30 to 50% narrower than HSE06's, which may itself be too wide.", "With spin–orbit coupling a gap in r²SCAN is usually too narrow, so it needn't be nearer the real one than the gap without."], "caution": "Some of these results are doubtful; see the notes after them.", "structure": {"cell": {"a": 6.756, "c": 5.97}, "sites": [["Ir", "4a", 0, 0, 0], ["Ta", "4a", 0, 0, 0.4809], ["O", "8b", 0, 0.1978, 0.7387], ["O", "8b", 0, 0.2054, 0.2591]], "relaxed_in": "r²SCAN", "starting_structure": "a calculated one from the Alexandria database"}, "values": {"net_doping_per_cm3": [1e+18, 1e+19, 1e+20, 1e+21], "seebeck_coefficient_microvolt_per_K": {"300 K": [612, 414, 224, 78], "600 K": [709, 511, 316, 139], "900 K": [763, 565, 367, 179]}, "seebeck_coefficient_with_scattering_by_density_of_states_microvolt_per_K": {"300 K": [557, 359, 170, 21], "600 K": [642, 444, 248, 70], "900 K": [698, 500, 303, 116]}, "seebeck_coefficient_by_axis_microvolt_per_K": {"a": {"300 K": [616, 418, 226, 79], "600 K": [712, 514, 318, 141], "900 K": [766, 568, 371, 183]}, "c": {"300 K": [608, 410, 221, 77], "600 K": [706, 508, 313, 136], "900 K": [759, 560, 363, 174]}}, "conductivity_over_relaxation_time_1e18_per_ohm_m_s": {"300 K": [0.017, 0.17, 1.6, 14], "600 K": [0.013, 0.13, 1.3, 11], "900 K": [0.01, 0.1, 0.98, 8.5]}, "conductivity_over_relaxation_time_by_axis_1e18_per_ohm_m_s": {"a": {"300 K": [0.014, 0.14, 1.3, 12], "600 K": [0.011, 0.11, 1.1, 9.1], "900 K": [0.0084, 0.084, 0.83, 7.3]}, "c": {"300 K": [0.023, 0.23, 2.2, 18], "600 K": [0.018, 0.18, 1.7, 14], "900 K": [0.013, 0.13, 1.3, 11]}}, "fermi_level_below_the_valence_band_top_eV": {"300 K": [-0.12, -0.06, 0.01, 0.12], "600 K": [-0.3, -0.19, -0.06, 0.09], "900 K": [-0.52, -0.34, -0.16, 0.04]}, "conductivity_mass_in_electron_masses": {"300 K": [1.7, 1.7, 1.7, 2.0], "600 K": [2.1, 2.1, 2.2, 2.6], "900 K": [2.8, 2.8, 2.9, 3.3]}, "seebeck_mass_in_electron_masses": {"300 K": [2.5, 2.5, 2.5, 2.7], "600 K": [2.7, 2.7, 2.7, 2.7], "900 K": [2.7, 2.7, 2.7, 2.7]}, "highest_power_factor_over_relaxation_time_1e10_W_per_m_K2_s": {"300 K": 9.9, "600 K": 21, "900 K": 27}, "doping_at_that_power_factor_per_cm3": {"300 K": 3e+20, "600 K": 7e+20, "900 K": 1e+21}, "seebeck_coefficient_at_that_power_factor_microvolt_per_K": {"300 K": 136, "600 K": 165, "900 K": 179}, "gap_of_these_bands_eV": 2.34}, "ground_state": {"method": "r²SCAN", "program": "dft", "energy_above_hull_meV_per_atom": 95, "magnetic_order": "none"}, "notes_on_the_results": {"notes": ["The bands are r²SCAN's, corrected by a fit to HSE06's own levels at 40 k-points. Near the edges the fit misses a point that is left out of it by about 7 meV, on average.", "The bands have a gap of 2.34 eV, against a gap of 1.25 eV in r²SCAN with spin–orbit coupling.", "Within 0.3 eV of their top, the valence bands have maxima at a point near k = (0.05, 0.04, 0.63) (2 valleys). Here k is in the reciprocal axes of the conventional cell. Valleys with a barrier of under 15 meV between them count as one.", "The highest power factor is sought among the dopings of 10¹⁷ to 10²¹ per cm³ that give the coefficient the carriers' own sign, and leave the Fermi level within 0.5 eV of the gap. At 900 K it is still rising at one of those limits."]}, "run_times": {"this_property": ["r²SCAN+SOC single point with band energies, 3 runs (12 atoms, 4×4×4 k-mesh): from 10 s (bands at 36 k-points) to 23 s (bands at 99 k-points) on 16 vCPUs, summing to 45 s.", "r²SCAN+SOC single point with band energies, 3 runs (12 atoms, 4×4×4 k-mesh): from 10 s to 14 s (both of those: bands at 5 k-points) on 4 vCPUs (AMD EPYC), summing to 37 s.", "Gaussian-process model of a hybrid's correction to the bands, 3 runs: 1 to 2 s each on 4 vCPUs (Intel Xeon), summing to 5 s.", "HSE06+SOC single point with band energies, 2 runs (12 atoms, 3×3×3 k-mesh, light settings): 68 s (bands at 15 k-points) and 88 s (bands at 19 k-points) on 16 vCPUs (AMD EPYC).", "BoltzTraP2, band interpolation and Boltzmann transport (12 atoms, 16 bands, 134 irreducible k-points): 10 s on 4 vCPUs (Intel Xeon).", "BoltzTraP2, band interpolation and search for valleys (12 atoms, 16 bands, 134 irreducible k-points): 2 s on 4 vCPUs (Intel Xeon).", "Together these used 57 vCPU-minutes."]}}